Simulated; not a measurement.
{"material": "monolayer WSi₂N₄ on Cr(110)", "family": "contacts to monolayer semiconductors", "design": {"channel": "WSi2N4", "contact": "Cr", "face": null}, "system": "monolayer WSi₂N₄ on Cr(110)", "channel": "WSi₂N₄", "contact": "Cr", "contact_structure": "bcc", "contact_face": "(110)", "method": "One unstrained sheet on a slab of the contact, relaxed in r²SCAN+rVV10 by our DFT code, with 0.1 eV of Gaussian smearing, from a structure that the learned potential PET-MAD had chosen and relaxed. The free sheet's HSE06 band edges, with spin–orbit shifts from r²SCAN in VASP, are placed by the electrostatic potential at the sheet's innermost atoms. The values are the cells' weighted mean.", "check_against_measurements": {"summary": "Against published spectra of 18 monolayers on clean conductors (such as those of Bruix et al.), hole barriers were 0.20 eV off (root mean square, and 0.64 at worst), and the change from one channel to another 0.13 eV off, while three monolayer transistors' electron barriers (Xing et al. and Liu et al.) were 0.16 to 0.63 eV under the calculated ones. The change from one contact to another is much less sure: in those spectra it was 0.23 eV off, no better than predicting no change (0.20), and in devices, mostly of thicker flakes that were calculated as one sheet, it was 0.34 eV off against 0.42, a gain that rests on one laboratory's series, with only 5 of 14 large calculated changes measured at half their size or more. One more measured contact gave no result, as its relaxation didn't settle. A later comparison, with one spectrum each of MoSSe, WSSe, PtTe₂, phosphorene, arsenene and PbI₂ (such as that of Sakano et al.), was worse: their hole barriers were 0.38 eV off (0.73 for phosphorene), and a change of channel 0.41 eV, against 0.73 for predicting none. Beyond those, only the dichalcogenides of Mo and W, PtSe₂, InSe and GaSe were compared. The other properties, the metallic compounds and most of the other contacts weren't.", "properties": {"electron barrier": {"bar": "missed, with an error of 0.23 eV in a change of contact in spectra, against 0.20 for predicting no change, though it met the bar in devices and, over all the spectra, for a change of channel", "least_change_taken_as_resolved": "0.45 eV"}, "hole barrier": {"bar": "missed, with an error of 0.23 eV in a change of contact in spectra, against 0.20 for predicting no change, though it met the bar in devices and, over all the spectra, for a change of channel", "least_change_taken_as_resolved": "0.45 eV"}}, "failed": {"a barrier's change between two contacts, against spectra": "an error in a change of 0.23 eV, against a bar of 0.40 and 0.20 for predicting no change, though it beat that against devices"}}, "limits": "This is an ideal, clean and static contact to an undoped sheet, unlike a metal that is evaporated straight onto one. The free sheet's edges are moved rigidly, which leaves out the contact's screening of the gap and the mixing of their states. Barriers read from transistors can be far lower. Only pure Fe, Co and Ni have spin, and no charge density wave is looked for, though a contact's free top layer can relax into one. The sheet can shift one thin slab's work function by up to about 0.3 eV.", "caution": "Some of these results are doubtful; see the notes after them.", "definitions": "The electron barrier is the sheet's conduction edge less the Fermi level, and the hole barrier the Fermi level less its valence edge. The spacing is between the two facing planes of atoms. The work of separation parts the two without letting either relax.", "free_sheet": {"structure": "MoSi₂N₄ type (α₁)", "lattice_A": [2.892, 2.892], "ionisation_energy_eV": 5.548, "electron_affinity_eV": 2.854}, "values": {"electron_barrier_eV": 0.448, "hole_barrier_eV": 2.246, "work_function_of_slab_underside_eV": 5.061, "vacuum_level_change_on_adding_sheet_eV": -1.752, "rigid_work_of_separation_J_per_m2": 0.929, "spacing_between_outer_planes_A": 2.196}, "cells": [{"contact_thickness": "5 planes", "contact_strains": [0.0244, -0.0241], "area_A2": 50.7, "weight": 0.5, "values": {"electron_barrier_eV": 0.45, "hole_barrier_eV": 2.244, "work_function_of_slab_underside_eV": 5.056, "vacuum_level_change_on_adding_sheet_eV": -1.746, "rigid_work_of_separation_J_per_m2": 0.928, "spacing_between_outer_planes_A": 2.196}, "largest_force_eV_per_A": 0.013, "structure_from_learned_potential": {"cell_A": [[2.892, 0.0, 0.0], [-1.446, 17.531, 0.0], [0.0, 0.0, 31.177]], "symbols": ["W", "N", "Si", "N", "N", "Si", "N", "W", "N", "Si", "N", "N", "Si", "N", "W", "N", "Si", "N", "N", "Si", "N", "W", "N", "Si", "N", "N", "Si", "N", "W", "N", "Si", "N", "N", "Si", "N", "W", "N", "Si", "N", "N", "Si", "N", "W", "N", "Si", "N", "N", "Si", "N", "Cr", "Cr", "Cr", "Cr", "Cr", "Cr", "Cr", "Cr", "Cr", "Cr", "Cr", "Cr", "Cr", "Cr", "Cr", "Cr", "Cr", "Cr", "Cr", "Cr", "Cr", "Cr", "Cr", "Cr", "Cr", "Cr", "Cr", "Cr", "Cr", "Cr", "Cr", "Cr", "Cr", "Cr", "Cr", "Cr", "Cr", "Cr", "Cr", "Cr", "Cr", "Cr", "Cr", "Cr", "Cr"], "positions_A": [[2.129, 2.977, 20.675], [2.121, 4.646, 21.944], [2.136, 4.645, 23.672], [3.582, 3.81, 24.177], [2.102, 4.652, 19.406], [2.058, 4.64, 17.707], [3.495, 3.812, 17.219], [3.561, 5.484, 20.68], [3.574, 7.155, 21.939], [3.588, 7.152, 23.668], [5.033, 6.318, 24.174], [3.56, 7.159, 19.39], [3.556, 7.134, 17.702], [4.982, 6.301, 17.182], [2.13, 7.988, 20.672], [2.153, 9.66, 21.93], [2.157, 9.658, 23.661], [3.602, 8.824, 24.167], [2.153, 9.644, 19.375], [2.193, 9.645, 17.684], [3.623, 8.804, 17.116], [3.609, 10.49, 20.662], [3.624, 12.161, 21.928], [3.615, 12.16, 23.658], [5.06, 11.327, 24.164], [3.644, 12.158, 19.39], [3.698, 12.154, 17.692], [5.148, 11.322, 17.188], [2.19, 12.998, 20.664], [2.184, 14.666, 21.929], [2.168, 14.664, 23.659], [3.615, 13.83, 24.163], [2.207, 14.682, 19.382], [2.234, 14.659, 17.683], [3.7, 13.82, 17.202], [3.634, 15.503, 20.665], [3.61, 17.171, 21.932], [3.602, 17.168, 23.663], [5.05, 16.333, 24.166], [3.619, 17.172, 19.38], [3.594, 17.168, 17.694], [5.06, 16.337, 17.123], [2.159, 18.006, 20.669], [2.137, 19.672, 21.938], [2.142, 19.672, 23.669], [3.589, 18.837, 24.172], [2.129, 19.668, 19.391], [2.082, 19.674, 17.695], [3.534, 18.842, 17.154], [1.714, 1.934, 14.977], [0.093, -0.004, 14.922], [1.719, 5.869, 15.012], [0.326, 3.891, 15.051], [1.256, 9.742, 14.923], [0.097, 7.796, 14.913], [1.131, 13.652, 15.044], [-0.316, 11.67, 15.022], [-0.184, 15.584, 14.94], [0.0, 1.948, 13.014], [1.446, 0.0, 13.014], [0.0, 5.844, 13.014], [1.446, 3.896, 13.014], [0.0, 9.739, 13.014], [1.446, 7.792, 13.014], [0.0, 13.635, 13.014], [1.446, 11.687, 13.014], [1.446, 15.583, 13.014], [1.446, 1.948, 10.967], [0.0, 0.0, 10.967], [1.446, 5.844, 10.967], [0.0, 3.896, 10.967], [1.446, 9.739, 10.967], [0.0, 7.792, 10.967], [1.446, 13.635, 10.967], [0.0, 11.687, 10.967], [0.0, 15.583, 10.967], [0.0, 1.948, 8.942], [1.446, 0.0, 8.942], [0.0, 5.844, 8.942], [1.446, 3.896, 8.942], [0.0, 9.739, 8.942], [1.446, 7.792, 8.942], [0.0, 13.635, 8.942], [1.446, 11.687, 8.942], [1.446, 15.583, 8.942], [1.446, 1.948, 7.0], [0.0, 0.0, 7.0], [1.446, 5.844, 7.0], [0.0, 3.896, 7.0], [1.446, 9.739, 7.0], [0.0, 7.792, 7.0], [1.446, 13.635, 7.0], [0.0, 11.687, 7.0], [0.0, 15.583, 7.0]]}, "structure_after_dft": {"cell_A": [[2.892, 0.0, 0.0], [-1.446, 17.531, 0.0], [0.0, 0.0, 31.177]], "symbols": ["W", "N", "Si", "N", "N", "Si", "N", "W", "N", "Si", "N", "N", "Si", "N", "W", "N", "Si", "N", "N", "Si", "N", "W", "N", "Si", "N", "N", "Si", "N", "W", "N", "Si", "N", "N", "Si", "N", "W", "N", "Si", "N", "N", "Si", "N", "W", "N", "Si", "N", "N", "Si", "N", "Cr", "Cr", "Cr", "Cr", "Cr", "Cr", "Cr", "Cr", "Cr", "Cr", "Cr", "Cr", "Cr", "Cr", "Cr", "Cr", "Cr", "Cr", "Cr", "Cr", "Cr", "Cr", "Cr", "Cr", "Cr", "Cr", "Cr", "Cr", "Cr", "Cr", "Cr", "Cr", "Cr", "Cr", "Cr", "Cr", "Cr", "Cr", "Cr", "Cr", "Cr", "Cr", "Cr", "Cr", "Cr"], "positions_A": [[2.119, 2.964, 20.655], [2.114, 4.632, 21.905], [2.131, 4.632, 23.639], [3.577, 3.798, 24.134], [2.095, 4.633, 19.401], [2.044, 4.626, 17.648], [3.478, 3.783, 17.249], [3.555, 5.465, 20.653], [3.572, 7.136, 21.905], [3.586, 7.137, 23.639], [5.031, 6.302, 24.133], [3.561, 7.144, 19.402], [3.556, 7.125, 17.676], [4.981, 6.299, 17.22], [2.13, 7.97, 20.657], [2.157, 9.644, 21.898], [2.157, 9.643, 23.632], [3.601, 8.808, 24.128], [2.16, 9.627, 19.393], [2.204, 9.625, 17.674], [3.639, 8.796, 17.136], [3.612, 10.476, 20.644], [3.629, 12.146, 21.889], [3.614, 12.146, 23.624], [5.06, 11.313, 24.12], [3.647, 12.139, 19.387], [3.711, 12.137, 17.639], [5.164, 11.287, 17.213], [2.191, 12.982, 20.635], [2.184, 14.647, 21.894], [2.166, 14.648, 23.628], [3.613, 13.814, 24.121], [2.202, 14.666, 19.384], [2.236, 14.653, 17.632], [3.701, 13.809, 17.244], [3.63, 15.483, 20.648], [3.605, 17.152, 21.907], [3.597, 17.152, 23.641], [5.045, 16.316, 24.13], [3.608, 17.159, 19.407], [3.583, 17.158, 17.696], [5.047, 16.344, 17.16], [2.152, 17.991, 20.663], [2.128, 19.66, 21.908], [2.136, 19.658, 23.642], [3.583, 18.822, 24.135], [2.116, 19.65, 19.405], [2.06, 19.654, 17.672], [3.506, 18.82, 17.184], [1.688, 1.912, 15.002], [0.061, -0.019, 14.892], [1.708, 5.855, 15.065], [0.292, 3.88, 15.1], [1.281, 9.715, 14.928], [0.108, 7.793, 14.915], [1.157, 13.63, 15.105], [-0.293, 11.666, 15.059], [-0.214, 15.58, 14.981], [0.0, 1.948, 13.046], [1.446, 0.0, 13.046], [0.0, 5.844, 13.046], [1.446, 3.896, 13.046], [0.0, 9.739, 13.046], [1.446, 7.792, 13.046], [0.0, 13.635, 13.046], [1.446, 11.687, 13.046], [1.446, 15.583, 13.046], [1.446, 1.948, 11.032], [0.0, 0.0, 11.032], [1.446, 5.844, 11.032], [0.0, 3.896, 11.032], [1.446, 9.739, 11.032], [0.0, 7.792, 11.032], [1.446, 13.635, 11.032], [0.0, 11.687, 11.032], [0.0, 15.583, 11.032], [0.0, 1.948, 9.016], [1.446, 0.0, 9.016], [0.0, 5.844, 9.016], [1.446, 3.896, 9.016], [0.0, 9.739, 9.016], [1.446, 7.792, 9.016], [0.0, 13.635, 9.016], [1.446, 11.687, 9.016], [1.446, 15.583, 9.016], [1.446, 1.948, 7.082], [0.0, 0.0, 7.082], [1.446, 5.844, 7.082], [0.0, 3.896, 7.082], [1.446, 9.739, 7.082], [0.0, 7.792, 7.082], [1.446, 13.635, 7.082], [0.0, 11.687, 7.082], [0.0, 15.583, 7.082]]}}, {"contact_thickness": "6 planes", "contact_strains": [0.0244, -0.0241], "area_A2": 50.7, "weight": 0.5, "values": {"electron_barrier_eV": 0.446, "hole_barrier_eV": 2.248, "work_function_of_slab_underside_eV": 5.066, "vacuum_level_change_on_adding_sheet_eV": -1.758, "rigid_work_of_separation_J_per_m2": 0.931, "spacing_between_outer_planes_A": 2.196}, "largest_force_eV_per_A": 0.012, "structure_from_learned_potential": {"cell_A": [[2.892, 0.0, 0.0], [-1.446, 17.531, 0.0], [0.0, 0.0, 33.204]], "symbols": ["W", "N", "Si", "N", "N", "Si", "N", "W", "N", "Si", "N", "N", "Si", "N", "W", "N", "Si", "N", "N", "Si", "N", "W", "N", "Si", "N", "N", "Si", "N", "W", "N", "Si", "N", "N", "Si", "N", "W", "N", "Si", "N", "N", "Si", "N", "W", "N", "Si", "N", "N", "Si", "N", "Cr", "Cr", "Cr", "Cr", "Cr", "Cr", "Cr", "Cr", "Cr", "Cr", "Cr", "Cr", "Cr", "Cr", "Cr", "Cr", "Cr", "Cr", "Cr", "Cr", "Cr", "Cr", "Cr", "Cr", "Cr", "Cr", "Cr", "Cr", "Cr", "Cr", "Cr", "Cr", "Cr", "Cr", "Cr", "Cr", "Cr", "Cr", "Cr", "Cr", "Cr", "Cr", "Cr", "Cr", "Cr", "Cr", "Cr", "Cr", "Cr", "Cr", "Cr", "Cr", "Cr", "Cr"], "positions_A": [[0.681, 12.718, 22.702], [0.673, 14.388, 23.97], [0.687, 14.387, 25.699], [2.133, 13.552, 26.204], [0.654, 14.393, 21.432], [0.612, 14.38, 19.734], [2.048, 13.553, 19.246], [2.114, 15.225, 22.707], [2.127, 16.896, 23.965], [2.14, 16.893, 25.695], [3.585, 16.059, 26.201], [2.113, 16.899, 21.417], [2.11, 16.875, 19.728], [3.535, 16.041, 19.208], [0.683, 17.729, 22.698], [0.707, 19.4, 23.956], [0.709, 19.398, 25.687], [2.154, 18.565, 26.194], [0.707, 19.385, 21.402], [0.746, 19.386, 19.711], [2.177, 18.544, 19.142], [2.162, 20.231, 22.688], [2.178, 21.902, 23.954], [2.167, 21.902, 25.684], [3.613, 21.068, 26.19], [2.198, 21.899, 21.416], [2.252, 21.895, 19.717], [3.702, 21.062, 19.214], [0.743, 22.74, 22.689], [0.737, 24.407, 23.955], [0.72, 24.405, 25.685], [2.168, 23.571, 26.189], [0.76, 24.423, 21.408], [0.788, 24.4, 19.709], [2.253, 23.561, 19.228], [2.187, 25.244, 22.692], [2.163, 26.912, 23.959], [2.153, 26.909, 25.69], [3.602, 26.074, 26.193], [2.172, 26.913, 21.407], [2.148, 26.909, 19.721], [3.614, 26.079, 19.15], [0.712, 27.747, 22.696], [0.69, 29.413, 23.966], [0.693, 29.413, 25.696], [2.141, 28.578, 26.199], [0.682, 29.409, 21.418], [0.636, 29.415, 19.723], [2.087, 28.584, 19.182], [1.256, 1.95, 16.949], [0.096, 0.004, 16.939], [1.13, 5.861, 17.07], [-0.316, 3.878, 17.048], [1.54, 9.735, 16.948], [-0.183, 7.792, 16.965], [1.772, 13.63, 17.077], [0.268, 11.673, 17.004], [0.272, 15.608, 17.037], [0.0, 1.948, 15.04], [1.446, 0.0, 15.04], [0.0, 5.844, 15.04], [1.446, 3.896, 15.04], [0.0, 9.739, 15.04], [1.446, 7.792, 15.04], [0.0, 13.635, 15.04], [1.446, 11.687, 15.04], [1.446, 15.583, 15.04], [1.446, 1.948, 12.997], [0.0, 0.0, 12.997], [1.446, 5.844, 12.997], [0.0, 3.896, 12.997], [1.446, 9.739, 12.997], [0.0, 7.792, 12.997], [1.446, 13.635, 12.997], [0.0, 11.687, 12.997], [0.0, 15.583, 12.997], [0.0, 1.948, 10.97], [1.446, 0.0, 10.97], [0.0, 5.844, 10.97], [1.446, 3.896, 10.97], [0.0, 9.739, 10.97], [1.446, 7.792, 10.97], [0.0, 13.635, 10.97], [1.446, 11.687, 10.97], [1.446, 15.583, 10.97], [1.446, 1.948, 8.941], [0.0, 0.0, 8.941], [1.446, 5.844, 8.941], [0.0, 3.896, 8.941], [1.446, 9.739, 8.941], [0.0, 7.792, 8.941], [1.446, 13.635, 8.941], [0.0, 11.687, 8.941], [0.0, 15.583, 8.941], [0.0, 1.948, 7.0], [1.446, 0.0, 7.0], [0.0, 5.844, 7.0], [1.446, 3.896, 7.0], [0.0, 9.739, 7.0], [1.446, 7.792, 7.0], [0.0, 13.635, 7.0], [1.446, 11.687, 7.0], [1.446, 15.583, 7.0]]}, "structure_after_dft": {"cell_A": [[2.892, 0.0, 0.0], [-1.446, 17.531, 0.0], [0.0, 0.0, 33.204]], "symbols": ["W", "N", "Si", "N", "N", "Si", "N", "W", "N", "Si", "N", "N", "Si", "N", "W", "N", "Si", "N", "N", "Si", "N", "W", "N", "Si", "N", "N", "Si", "N", "W", "N", "Si", "N", "N", "Si", "N", "W", "N", "Si", "N", "N", "Si", "N", "W", "N", "Si", "N", "N", "Si", "N", "Cr", "Cr", "Cr", "Cr", "Cr", "Cr", "Cr", "Cr", "Cr", "Cr", "Cr", "Cr", "Cr", "Cr", "Cr", "Cr", "Cr", "Cr", "Cr", "Cr", "Cr", "Cr", "Cr", "Cr", "Cr", "Cr", "Cr", "Cr", "Cr", "Cr", "Cr", "Cr", "Cr", "Cr", "Cr", "Cr", "Cr", "Cr", "Cr", "Cr", "Cr", "Cr", "Cr", "Cr", "Cr", "Cr", "Cr", "Cr", "Cr", "Cr", "Cr", "Cr", "Cr", "Cr"], "positions_A": [[0.671, 12.705, 22.678], [0.666, 14.374, 23.926], [0.683, 14.374, 25.661], [2.129, 13.539, 26.156], [0.647, 14.373, 21.423], [0.596, 14.366, 19.672], [2.03, 13.524, 19.269], [2.108, 15.207, 22.674], [2.125, 16.878, 23.925], [2.139, 16.879, 25.658], [3.584, 16.044, 26.153], [2.114, 16.885, 21.421], [2.107, 16.865, 19.693], [3.533, 16.036, 19.24], [0.683, 17.712, 22.676], [0.71, 19.385, 23.917], [0.71, 19.384, 25.651], [2.154, 18.55, 26.147], [0.714, 19.368, 21.411], [0.758, 19.367, 19.69], [2.193, 18.537, 19.155], [2.165, 20.217, 22.664], [2.182, 21.888, 23.91], [2.167, 21.888, 25.644], [3.612, 21.054, 26.14], [2.2, 21.881, 21.41], [2.266, 21.879, 19.665], [3.718, 21.031, 19.235], [0.744, 22.723, 22.656], [0.737, 24.388, 23.914], [0.719, 24.39, 25.649], [2.165, 23.555, 26.141], [0.755, 24.408, 21.404], [0.789, 24.393, 19.651], [2.254, 23.548, 19.264], [2.183, 25.225, 22.668], [2.157, 26.894, 23.928], [2.149, 26.893, 25.662], [3.597, 26.057, 26.152], [2.16, 26.901, 21.428], [2.136, 26.9, 19.716], [3.6, 26.085, 19.181], [0.704, 27.732, 22.684], [0.68, 29.401, 23.931], [0.688, 29.4, 25.665], [2.135, 28.563, 26.157], [0.667, 29.392, 21.428], [0.611, 29.395, 19.696], [2.056, 28.564, 19.207], [1.282, 1.921, 16.949], [0.104, 0.003, 16.934], [1.157, 5.842, 17.124], [-0.296, 3.871, 17.081], [1.506, 9.72, 16.908], [-0.213, 7.792, 17.003], [1.74, 13.618, 17.119], [0.24, 11.647, 17.028], [0.258, 15.599, 17.084], [0.0, 1.948, 15.059], [1.446, 0.0, 15.059], [0.0, 5.844, 15.059], [1.446, 3.896, 15.059], [0.0, 9.739, 15.059], [1.446, 7.792, 15.059], [0.0, 13.635, 15.059], [1.446, 11.687, 15.059], [1.446, 15.583, 15.059], [1.446, 1.948, 13.046], [0.0, 0.0, 13.046], [1.446, 5.844, 13.046], [0.0, 3.896, 13.046], [1.446, 9.739, 13.046], [0.0, 7.792, 13.046], [1.446, 13.635, 13.046], [0.0, 11.687, 13.046], [0.0, 15.583, 13.046], [0.0, 1.948, 11.035], [1.446, 0.0, 11.035], [0.0, 5.844, 11.035], [1.446, 3.896, 11.035], [0.0, 9.739, 11.035], [1.446, 7.792, 11.035], [0.0, 13.635, 11.035], [1.446, 11.687, 11.035], [1.446, 15.583, 11.035], [1.446, 1.948, 9.021], [0.0, 0.0, 9.021], [1.446, 5.844, 9.021], [0.0, 3.896, 9.021], [1.446, 9.739, 9.021], [0.0, 7.792, 9.021], [1.446, 13.635, 9.021], [0.0, 11.687, 9.021], [0.0, 15.583, 9.021], [0.0, 1.948, 7.083], [1.446, 0.0, 7.083], [0.0, 5.844, 7.083], [1.446, 3.896, 7.083], [0.0, 9.739, 7.083], [1.446, 7.792, 7.083], [0.0, 13.635, 7.083], [1.446, 11.687, 7.083], [1.446, 15.583, 7.083]]}}], "notes_on_the_results": {"notes": ["some of the sheet's atoms lie about a bond's length from the contact's, so mixed states may lie in its gap"]}, "run_times": ["starting structure from the learned potential PET-MAD, 2 runs (94 to 103 atoms): 87 to 92 s each on 16 vCPUs (AMD EPYC).", "r²SCAN+rVV10 relaxation in our DFT code (94 atoms): 1,657 s on 16 vCPUs (Intel Xeon).", "r²SCAN+rVV10 single point in our DFT code, 2 runs (94 to 103 atoms): 195 to 223 s each on 60 vCPUs (AMD EPYC).", "r²SCAN+rVV10 single points on the whole and its two parts in our DFT code (94 atoms): 353 s on 16 vCPUs (AMD EPYC).", "r²SCAN+rVV10 relaxation in our DFT code (103 atoms): 1,196 s on 60 vCPUs (AMD EPYC).", "r²SCAN+rVV10 single points on the whole and its two parts in our DFT code (103 atoms): 430 s on 60 vCPUs (AMD EPYC)."]}